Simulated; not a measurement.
{"material": "amorphous In₀.₉Hf₀.₁O₁.₅₅ on 4H-SiC", "family": "amorphous insulators on GaN and silicon carbide", "design": {"channel": "4H-SiC", "host": "In", "guest": "Hf", "share": 0.1, "nitrogen": 0}, "what": "one periodic stack of amorphous In₀.₉Hf₀.₁O₁.₅₅ and 4H-SiC(0001), with two interfaces", "formula": "Hf4In38C120H24O77Si120", "method": "Quenched from the melt with the learned potential PET-MAD, and partly relaxed in r²SCAN with the channel's inner planes held. The barriers use this stack's line-up, HSE06 edges for the channel, and dielectric-dependent PBE0 edges for the vibrating glass. The channel is two mirrored halves, whose backs are capped with hydrogen and face each other across a gap.", "check_against_measurements": {"summary": "Barriers for holes were compared with 18 photoemission values from three groups, mostly of simple oxides on GaN. A change of insulator within one group's values was 0.63 eV off, against 1.03 eV for predicting no change, but among the metal oxides alone it was hardly better than predicting no change. Barriers for electrons failed the same check (1.6 eV off, no better than no change), and oxynitrides, the interface's own dipole and the other properties are unchecked.", "properties": {"barrier for holes": {"bar": "missed, with an error in a change of 0.63 eV, where 0.5 was allowed and predicting no change gives 1.03", "least_change_taken_as_resolved": "0.65 eV"}}, "failed": {"barrier for electrons": "an error in a change of 1.63 eV, against a bar of 0.50 and 1.60 for predicting no change"}}, "known_limit": "Against 12 measured cases on GaN and SiC, ten of this method's conduction edges were within about 0.8 eV, as often high as low. MgO's was about 3 eV too low, and that of an oxide of Al and Ti 1.5 eV too high. So a change in the barrier for electrons between insulators was no better than predicting none.", "caveats": ["By our own rule, a cell is partly crystallised if its cations' strongest Bragg peak is over half a perfect crystal's. Glassy ones have 0.15 to 0.4 of it, and some lie between.", "The hybrid's gaps of these glasses can miss those of real films by about 2 eV either way. Silica's is 9.9 eV against a measured 8.9 (Afanas'ev and Stesmans, 2000), and MgO's barriers on GaN are 2.3 eV for holes and 0.1 for electrons, against a measured 1.2 and 2.8 (Supardan and colleagues, 2019)."], "quench_ps": 13.8, "partly_crystallised": false, "strongest_bragg_peak_of_the_cations": 0.292, "barriers_ev": {"electrons": null, "holes": null}, "r2scan_gap_at_one_k_point_ev": 0.153, "largest_force_left_ev_angstrom": 0.06, "structure_from_learned_potential": {"lattice_angstrom": [[9.228, 5.328, 0.0], [-9.228, 5.328, 0.0], [0.0, 0.0, 46.655]], "sites_fractional": [["Si", 0.9989, 0.4996, 0.5881], ["Si", 0.1654, 0.835, 0.5885], ["Si", 0.9981, 0.9994, 0.5885], ["Si", 0.1632, 0.3331, 0.5856], ["Si", 0.3319, 0.6653, 0.5879], ["Si", 0.3307, 0.1686, 0.587], ["Si", 0.4982, 0.4999, 0.5876], ["Si", 0.6634, 0.832, 0.5863], ["Si", 0.497, 0.9979, 0.5865], ["Si", 0.6676, 0.3365, 0.5883], ["Si", 0.8332, 0.6671, 0.5878], ["Si", 0.8293, 0.1628, 0.5878], ["C", 0.1657, 0.6671, 0.5747], ["C", 0.3314, 0.001, 0.5739], ["C", 0.1641, 0.1662, 0.5736], ["C", 0.3324, 0.4998, 0.5736], ["C", 0.4971, 0.8318, 0.5733], ["C", 0.4998, 0.3343, 0.5742], ["C", 0.6657, 0.6655, 0.574], ["C", 0.8316, 0.9988, 0.5739], ["C", 0.6651, 0.1673, 0.5743], ["C", 0.8337, 0.501, 0.5742], ["C", 0.9991, 0.8335, 0.5743], ["C", 0.9953, 0.3317, 0.5739], ["Si", 0.1664, 0.6669, 0.534], ["Si", 0.3327, 0.0, 0.5336], ["Si", 0.1661, 0.1661, 0.5334], ["Si", 0.3335, 0.5002, 0.5334], ["Si", 0.4992, 0.8329, 0.5333], ["Si", 0.5001, 0.3335, 0.5337], ["Si", 0.6666, 0.6663, 0.5336], ["Si", 0.8333, 0.9999, 0.5336], ["Si", 0.6665, 0.167, 0.5338], ["Si", 0.8335, 0.5002, 0.5338], ["Si", 0.9998, 0.8333, 0.5339], ["Si", 0.9986, 0.333, 0.5335], ["C", 0.1667, 0.5, 0.52], ["C", 0.3333, 0.8333, 0.52], ["C", 0.1667, 1.0, 0.52], ["C", 0.3333, 0.3333, 0.52], ["C", 0.5, 0.6667, 0.52], ["C", 0.5, 0.1667, 0.52], ["C", 0.6667, 0.5, 0.52], ["C", 0.8333, 0.8333, 0.52], ["C", 0.6667, 1.0, 0.52], ["C", 0.8333, 0.3333, 0.52], ["C", 0.0, 0.6667, 0.52], ["C", 0.0, 0.1667, 0.52], ["Si", 0.1667, 0.5, 0.4794], ["Si", 0.3333, 0.8333, 0.4794], ["Si", 0.1667, 1.0, 0.4794], ["Si", 0.3333, 0.3333, 0.4794], ["Si", 0.5, 0.6667, 0.4794], ["Si", 0.5, 0.1667, 0.4794], ["Si", 0.6667, 0.5, 0.4794], ["Si", 0.8333, 0.8333, 0.4794], ["Si", 0.6667, 1.0, 0.4794], ["Si", 0.8333, 0.3333, 0.4794], ["Si", 0.0, 0.6667, 0.4794], ["Si", 0.0, 0.1667, 0.4794], ["C", 0.1667, 0.6667, 0.4659], ["C", 0.3333, 0.0, 0.4659], ["C", 0.1667, 0.1667, 0.4659], ["C", 0.3333, 0.5, 0.4659], ["C", 0.5, 0.8333, 0.4659], ["C", 0.5, 0.3333, 0.4659], ["C", 0.6667, 0.6667, 0.4659], ["C", 0.8333, 0.0, 0.4659], ["C", 0.6667, 0.1667, 0.4659], ["C", 0.8333, 0.5, 0.4659], ["C", 0.0, 0.8333, 0.4659], ["C", 0.0, 0.3333, 0.4659], ["Si", 0.1667, 0.6667, 0.4255], ["Si", 0.3333, 0.0, 0.4255], ["Si", 0.1667, 0.1667, 0.4255], ["Si", 0.3333, 0.5, 0.4255], ["Si", 0.5, 0.8333, 0.4255], ["Si", 0.5, 0.3333, 0.4255], ["Si", 0.6667, 0.6667, 0.4255], ["Si", 0.8333, 0.0, 0.4255], ["Si", 0.6667, 0.1667, 0.4255], ["Si", 0.8333, 0.5, 0.4255], ["Si", 0.0, 0.8333, 0.4255], ["Si", 0.0, 0.3333, 0.4255], ["C", 1.0, 0.5, 0.4121], ["C", 0.1667, 0.8333, 0.4121], ["C", 0.0, 0.0, 0.4121], ["C", 0.1667, 0.3333, 0.4121], ["C", 0.3333, 0.6667, 0.4121], ["C", 0.3333, 0.1667, 0.4121], ["C", 0.5, 0.5, 0.4121], ["C", 0.6667, 0.8333, 0.4121], ["C", 0.5, 1.0, 0.4121], ["C", 0.6667, 0.3333, 0.4121], ["C", 0.8333, 0.6667, 0.4121], ["C", 0.8333, 0.1667, 0.4121], ["Si", 1.0, 0.5, 0.3715], ["Si", 0.1667, 0.8333, 0.3715], ["Si", 0.0, 0.0, 0.3715], ["Si", 0.1667, 0.3333, 0.3715], ["Si", 0.3333, 0.6667, 0.3715], ["Si", 0.3333, 0.1667, 0.3715], ["Si", 0.5, 0.5, 0.3715], ["Si", 0.6667, 0.8333, 0.3715], ["Si", 0.5, 1.0, 0.3715], ["Si", 0.6667, 0.3333, 0.3715], ["Si", 0.8333, 0.6667, 0.3715], ["Si", 0.8333, 0.1667, 0.3715], ["C", 0.1667, 0.6667, 0.358], ["C", 0.3333, 0.0, 0.358], ["C", 0.1667, 0.1667, 0.358], ["C", 0.3333, 0.5, 0.358], ["C", 0.5, 0.8333, 0.358], ["C", 0.5, 0.3333, 0.358], ["C", 0.6667, 0.6667, 0.358], ["C", 0.8333, 0.0, 0.358], ["C", 0.6667, 0.1667, 0.358], ["C", 0.8333, 0.5, 0.358], ["C", 0.0, 0.8333, 0.358], ["C", 0.0, 0.3333, 0.358], ["H", 0.1667, 0.6667, 0.3351], ["H", 0.3333, 0.0, 0.3351], ["H", 0.1667, 0.1667, 0.3351], ["H", 0.3333, 0.5, 0.3351], ["H", 0.5, 0.8333, 0.3351], ["H", 0.5, 0.3333, 0.3351], ["H", 0.6667, 0.6667, 0.3351], ["H", 0.8333, 0.0, 0.3351], ["H", 0.6667, 0.1667, 0.3351], ["H", 0.8333, 0.5, 0.3351], ["H", 0.0, 0.8333, 0.3351], ["H", 0.0, 0.3333, 0.3351], ["Si", 0.0001, 0.5012, 0.9988], ["Si", 0.1697, 0.8336, 1.0], ["Si", 0.0033, 0.0039, 0.9987], ["Si", 0.1713, 0.3363, 0.9982], ["Si", 0.3338, 0.6655, 0.0007], ["Si", 0.336, 0.17, 0.9993], ["Si", 0.4998, 0.5007, 0.0018], ["Si", 0.669, 0.832, 0.9993], ["Si", 0.5019, 0.9987, 0.0001], ["Si", 0.6673, 0.3346, 0.9986], ["Si", 0.838, 0.6689, 0.0019], ["Si", 0.8314, 0.1672, 0.9982], ["C", 0.1675, 0.6667, 0.0136], ["C", 0.3353, 0.001, 0.0131], ["C", 0.1683, 0.1689, 0.0129], ["C", 0.3335, 0.5005, 0.0144], ["C", 0.502, 0.8322, 0.0134], ["C", 0.5018, 0.3347, 0.0136], ["C", 0.669, 0.6674, 0.014], ["C", 0.8345, 0.0013, 0.0124], ["C", 0.6671, 0.1675, 0.013], ["C", 0.834, 0.4997, 0.0137], ["C", 0.0045, 0.8375, 0.0135], ["C", 0.0008, 0.3333, 0.0116], ["Si", 0.1666, 0.6665, 0.0538], ["Si", 0.3336, 0.0002, 0.0536], ["Si", 0.1668, 0.1672, 0.0533], ["Si", 0.3328, 0.4997, 0.0542], ["Si", 0.5005, 0.8332, 0.0538], ["Si", 0.5004, 0.3333, 0.0538], ["Si", 0.667, 0.667, 0.0542], ["Si", 0.8336, 0.0006, 0.0532], ["Si", 0.6669, 0.167, 0.0534], ["Si", 0.8332, 0.4993, 0.0538], ["Si", 0.0013, 0.8347, 0.0539], ["Si", 0.0001, 0.3331, 0.0529], ["C", 0.1667, 0.5, 0.0673], ["C", 0.3333, 0.8333, 0.0673], ["C", 0.1667, 1.0, 0.0673], ["C", 0.3333, 0.3333, 0.0673], ["C", 0.5, 0.6667, 0.0673], ["C", 0.5, 0.1667, 0.0673], ["C", 0.6667, 0.5, 0.0673], ["C", 0.8333, 0.8333, 0.0673], ["C", 0.6667, 1.0, 0.0673], ["C", 0.8333, 0.3333, 0.0673], ["C", 0.0, 0.6667, 0.0673], ["C", 0.0, 0.1667, 0.0673], ["Si", 0.1667, 0.5, 0.1079], ["Si", 0.3333, 0.8333, 0.1079], ["Si", 0.1667, 1.0, 0.1079], ["Si", 0.3333, 0.3333, 0.1079], ["Si", 0.5, 0.6667, 0.1079], ["Si", 0.5, 0.1667, 0.1079], ["Si", 0.6667, 0.5, 0.1079], ["Si", 0.8333, 0.8333, 0.1079], ["Si", 0.6667, 1.0, 0.1079], ["Si", 0.8333, 0.3333, 0.1079], ["Si", 0.0, 0.6667, 0.1079], ["Si", 0.0, 0.1667, 0.1079], ["C", 0.1667, 0.6667, 0.1215], ["C", 0.3333, 0.0, 0.1215], ["C", 0.1667, 0.1667, 0.1215], ["C", 0.3333, 0.5, 0.1215], ["C", 0.5, 0.8333, 0.1215], ["C", 0.5, 0.3333, 0.1215], ["C", 0.6667, 0.6667, 0.1215], ["C", 0.8333, 0.0, 0.1215], ["C", 0.6667, 0.1667, 0.1215], ["C", 0.8333, 0.5, 0.1215], ["C", 0.0, 0.8333, 0.1215], ["C", 0.0, 0.3333, 0.1215], ["Si", 0.1667, 0.6667, 0.1619], ["Si", 0.3333, 0.0, 0.1619], ["Si", 0.1667, 0.1667, 0.1619], ["Si", 0.3333, 0.5, 0.1619], ["Si", 0.5, 0.8333, 0.1619], ["Si", 0.5, 0.3333, 0.1619], ["Si", 0.6667, 0.6667, 0.1619], ["Si", 0.8333, 0.0, 0.1619], ["Si", 0.6667, 0.1667, 0.1619], ["Si", 0.8333, 0.5, 0.1619], ["Si", 0.0, 0.8333, 0.1619], ["Si", 0.0, 0.3333, 0.1619], ["C", 1.0, 0.5, 0.1753], ["C", 0.1667, 0.8333, 0.1753], ["C", 0.0, 0.0, 0.1753], ["C", 0.1667, 0.3333, 0.1753], ["C", 0.3333, 0.6667, 0.1753], ["C", 0.3333, 0.1667, 0.1753], ["C", 0.5, 0.5, 0.1753], ["C", 0.6667, 0.8333, 0.1753], ["C", 0.5, 1.0, 0.1753], ["C", 0.6667, 0.3333, 0.1753], ["C", 0.8333, 0.6667, 0.1753], ["C", 0.8333, 0.1667, 0.1753], ["Si", 1.0, 0.5, 0.2159], ["Si", 0.1667, 0.8333, 0.2159], ["Si", 0.0, 0.0, 0.2159], ["Si", 0.1667, 0.3333, 0.2159], ["Si", 0.3333, 0.6667, 0.2159], ["Si", 0.3333, 0.1667, 0.2159], ["Si", 0.5, 0.5, 0.2159], ["Si", 0.6667, 0.8333, 0.2159], ["Si", 0.5, 1.0, 0.2159], ["Si", 0.6667, 0.3333, 0.2159], ["Si", 0.8333, 0.6667, 0.2159], ["Si", 0.8333, 0.1667, 0.2159], ["C", 0.1667, 0.6667, 0.2294], ["C", 0.3333, 0.0, 0.2294], ["C", 0.1667, 0.1667, 0.2294], ["C", 0.3333, 0.5, 0.2294], ["C", 0.5, 0.8333, 0.2294], ["C", 0.5, 0.3333, 0.2294], ["C", 0.6667, 0.6667, 0.2294], ["C", 0.8333, 0.0, 0.2294], ["C", 0.6667, 0.1667, 0.2294], ["C", 0.8333, 0.5, 0.2294], ["C", 0.0, 0.8333, 0.2294], ["C", 0.0, 0.3333, 0.2294], ["H", 0.1667, 0.6667, 0.2523], ["H", 0.3333, 0.0, 0.2523], ["H", 0.1667, 0.1667, 0.2523], ["H", 0.3333, 0.5, 0.2523], ["H", 0.5, 0.8333, 0.2523], ["H", 0.5, 0.3333, 0.2523], ["H", 0.6667, 0.6667, 0.2523], ["H", 0.8333, 0.0, 0.2523], ["H", 0.6667, 0.1667, 0.2523], ["H", 0.8333, 0.5, 0.2523], ["H", 0.0, 0.8333, 0.2523], ["H", 0.0, 0.3333, 0.2523], ["O", 0.3305, 0.0529, 0.6745], ["O", 0.4734, 0.5534, 0.6813], ["O", 0.5039, 0.9882, 0.9651], ["O", 0.5266, 0.084, 0.8515], ["O", 0.5176, 0.8821, 0.7927], ["O", 0.4899, 0.7575, 0.7414], ["O", 0.6441, 0.1407, 0.6715], ["O", 0.8147, 0.159, 0.9628], ["O", 0.7788, 0.8475, 0.7852], ["In", 0.4001, 0.5819, 0.8277], ["In", 0.6324, 0.1677, 0.9367], ["O", 0.9976, 0.0014, 0.6229], ["In", 0.786, 0.8311, 0.8287], ["O", 0.2306, 0.4097, 0.849], ["O", 0.4377, 0.8524, 0.6778], ["Hf", 0.9877, 0.6551, 0.9369], ["O", 0.3439, 0.1804, 0.9649], ["In", 0.2043, 0.5958, 0.8789], ["In", 0.0455, 0.5104, 0.7103], ["O", 0.6674, 0.3349, 0.9639], ["O", 0.1667, 0.842, 0.6234], ["O", 0.283, 0.5554, 0.791], ["Hf", 0.7425, 0.152, 0.8677], ["In", 0.4602, 0.1855, 0.8818], ["In", 0.7261, 0.2908, 0.7458], ["O", 0.7403, 0.8024, 0.9084], ["O", 0.9974, 0.4942, 0.6234], ["O", 0.1476, 0.6757, 0.9121], ["O", 0.1764, 0.1492, 0.7518], ["In", 0.064, 0.1635, 0.7136], ["O", 0.2267, 0.8169, 0.8029], ["In", 0.4165, 0.9115, 0.8265], ["O", 0.6848, 0.0299, 0.9076], ["In", 0.6704, 0.3585, 0.8182], ["In", 0.3956, 0.203, 0.7516], ["O", 0.0951, 0.3607, 0.7291], ["O", 0.1956, 0.356, 0.9637], ["O", 0.7038, 0.6588, 0.7356], ["In", 0.0258, 0.7213, 0.8258], ["O", 0.9588, 0.2387, 0.8648], ["O", 0.1864, 0.4251, 0.9073], ["O", 0.3309, 0.1762, 0.6222], ["In", 0.5022, 0.1695, 0.6452], ["O", 0.0491, 0.9648, 0.6942], ["O", 0.3991, 0.037, 0.9172], ["In", 0.3942, 0.6757, 0.704], ["O", 0.4961, 0.5116, 0.9667], ["O", 0.0617, 0.8593, 0.9185], ["O", 0.72, 0.958, 0.8525], ["In", 0.2158, 0.3709, 0.7651], ["O", 0.5601, 0.2803, 0.7175], ["Hf", 0.3454, 0.5139, 0.9378], ["O", 0.7193, 0.8546, 0.6766], ["O", 0.5495, 0.3675, 0.8516], ["In", 0.8358, 0.828, 0.7091], ["O", 0.8486, 0.6771, 0.9669], ["In", 0.5776, 0.8141, 0.8842], ["In", 0.6462, 0.9692, 0.6514], ["In", 0.6655, 0.6747, 0.6494], ["O", 0.8079, 0.5809, 0.9127], ["O", 0.8268, 0.6616, 0.623], ["O", 0.8233, 0.1515, 0.6232], ["O", 0.3874, 0.7415, 0.854], ["In", 0.6763, 0.636, 0.9404], ["O", 0.0137, 0.9164, 0.8181], ["In", 0.0046, 0.0024, 0.7774], ["O", 0.8995, 0.3863, 0.6787], ["O", 0.9978, 0.5154, 0.9644], ["O", 0.0458, 0.2351, 0.7931], ["O", 0.2146, 0.5524, 0.6756], ["In", 0.5693, 0.4794, 0.7116], ["O", 0.0068, 0.0124, 0.9634], ["In", 0.8294, 0.0028, 0.9379], ["O", 0.4946, 0.9923, 0.6215], ["In", 0.205, 0.055, 0.9349], ["O", 0.3456, 0.9928, 0.7381], ["O", 0.3311, 0.6576, 0.6229], ["O", 0.5799, 0.2753, 0.7788], ["In", 0.8394, 0.6408, 0.7639], ["O", 0.8794, 0.0068, 0.7365], ["In", 0.1521, 0.8583, 0.7161], ["O", 0.8249, 0.5732, 0.8051], ["Hf", 0.14, 0.2607, 0.8831], ["O", 0.3342, 0.6623, 0.9653], ["In", 0.8763, 0.5422, 0.6546], ["O", 0.594, 0.659, 0.8486], ["O", 0.0656, 0.5609, 0.8438], ["In", 0.9839, 0.304, 0.6497], ["O", 0.0092, 0.8315, 0.7496], ["In", 0.3424, 0.8335, 0.9365], ["O", 0.5029, 0.511, 0.9106], ["O", 0.6769, 0.8231, 0.9641], ["In", 0.3127, 0.4602, 0.65], ["In", 0.94, 0.8762, 0.8886], ["O", 0.2692, 0.1785, 0.8918], ["O", 0.7462, 0.5897, 0.6804], ["In", 0.0241, 0.3593, 0.825], ["In", 0.6734, 0.9267, 0.7596], ["O", 0.2141, 0.6959, 0.7296], ["O", 0.4082, 0.4055, 0.7446], ["O", 0.6797, 0.2678, 0.8948], ["O", 0.6546, 0.8259, 0.6211], ["In", 0.1523, 0.0486, 0.6533], ["O", 0.8911, 0.4945, 0.7428], ["O", 0.408, 0.7067, 0.9123], ["O", 0.0674, 0.7029, 0.681], ["O", 0.1267, 0.2375, 0.671], ["O", 0.8676, 0.7196, 0.8577], ["In", 0.6645, 0.5439, 0.8784], ["In", 0.4977, 0.0467, 0.7048], ["O", 0.1701, 0.8277, 0.9644], ["O", 0.6618, 0.0859, 0.7359], ["O", 0.6704, 0.3453, 0.6234], ["O", 0.1553, 0.3373, 0.6204], ["In", 0.2452, 0.7498, 0.6525], ["In", 0.3243, 0.7554, 0.7687], ["O", 0.4954, 0.5055, 0.623], ["O", 0.7951, 0.2711, 0.8287], ["O", 0.996, 0.0794, 0.9053]]}, "structure_after_r2scan": {"lattice_angstrom": [[9.228, 5.328, 0.0], [-9.228, 5.328, 0.0], [0.0, 0.0, 46.655]], "sites_fractional": [["Si", 0.9993, 0.4994, 0.5881], ["Si", 0.1649, 0.8349, 0.5885], ["Si", 0.9965, 0.998, 0.5882], ["Si", 0.1621, 0.3311, 0.5853], ["Si", 0.332, 0.6635, 0.5878], ["Si", 0.3302, 0.1675, 0.587], ["Si", 0.4974, 0.4982, 0.5875], ["Si", 0.6634, 0.831, 0.5863], ["Si", 0.4962, 0.9966, 0.5865], ["Si", 0.667, 0.3348, 0.5884], ["Si", 0.8322, 0.666, 0.588], ["Si", 0.8276, 0.1608, 0.5878], ["C", 0.1659, 0.6669, 0.575], ["C", 0.3308, 0.0001, 0.5741], ["C", 0.1635, 0.1647, 0.5737], ["C", 0.3317, 0.498, 0.5737], ["C", 0.4969, 0.8308, 0.5736], ["C", 0.4996, 0.3331, 0.5745], ["C", 0.665, 0.6644, 0.5742], ["C", 0.8307, 0.9978, 0.5739], ["C", 0.664, 0.1661, 0.5745], ["C", 0.8332, 0.4999, 0.5747], ["C", 0.9981, 0.8321, 0.5746], ["C", 0.9944, 0.3307, 0.5741], ["Si", 0.1665, 0.6669, 0.534], ["Si", 0.3326, 0.9999, 0.5335], ["Si", 0.166, 0.1658, 0.5333], ["Si", 0.3334, 0.4999, 0.5333], ["Si", 0.4992, 0.8327, 0.5333], ["Si", 0.5001, 0.3332, 0.5337], ["Si", 0.6665, 0.6661, 0.5335], ["Si", 0.8331, 0.9997, 0.5335], ["Si", 0.6664, 0.1669, 0.5337], ["Si", 0.8334, 0.4999, 0.5338], ["Si", 0.9997, 0.833, 0.5339], ["Si", 0.9983, 0.3327, 0.5335], ["C", 0.1667, 0.5, 0.52], ["C", 0.3333, 0.8333, 0.52], ["C", 0.1667, 1.0, 0.52], ["C", 0.3333, 0.3333, 0.52], ["C", 0.5, 0.6667, 0.52], ["C", 0.5, 0.1667, 0.52], ["C", 0.6667, 0.5, 0.52], ["C", 0.8333, 0.8333, 0.52], ["C", 0.6667, 1.0, 0.52], ["C", 0.8333, 0.3333, 0.52], ["C", 0.0, 0.6667, 0.52], ["C", 0.0, 0.1667, 0.52], ["Si", 0.1667, 0.5, 0.4794], ["Si", 0.3333, 0.8333, 0.4794], ["Si", 0.1667, 1.0, 0.4794], ["Si", 0.3333, 0.3333, 0.4794], ["Si", 0.5, 0.6667, 0.4794], ["Si", 0.5, 0.1667, 0.4794], ["Si", 0.6667, 0.5, 0.4794], ["Si", 0.8333, 0.8333, 0.4794], ["Si", 0.6667, 1.0, 0.4794], ["Si", 0.8333, 0.3333, 0.4794], ["Si", 0.0, 0.6667, 0.4794], ["Si", 0.0, 0.1667, 0.4794], ["C", 0.1667, 0.6667, 0.4659], ["C", 0.3333, 0.0, 0.4659], ["C", 0.1667, 0.1667, 0.4659], ["C", 0.3333, 0.5, 0.4659], ["C", 0.5, 0.8333, 0.4659], ["C", 0.5, 0.3333, 0.4659], ["C", 0.6667, 0.6667, 0.4659], ["C", 0.8333, 0.0, 0.4659], ["C", 0.6667, 0.1667, 0.4659], ["C", 0.8333, 0.5, 0.4659], ["C", 0.0, 0.8333, 0.4659], ["C", 0.0, 0.3333, 0.4659], ["Si", 0.1667, 0.6667, 0.4255], ["Si", 0.3333, 0.0, 0.4255], ["Si", 0.1667, 0.1667, 0.4255], ["Si", 0.3333, 0.5, 0.4255], ["Si", 0.5, 0.8333, 0.4255], ["Si", 0.5, 0.3333, 0.4255], ["Si", 0.6667, 0.6667, 0.4255], ["Si", 0.8333, 0.0, 0.4255], ["Si", 0.6667, 0.1667, 0.4255], ["Si", 0.8333, 0.5, 0.4255], ["Si", 0.0, 0.8333, 0.4255], ["Si", 0.0, 0.3333, 0.4255], ["C", 1.0, 0.5, 0.4121], ["C", 0.1667, 0.8333, 0.4121], ["C", 0.0, 0.0, 0.4121], ["C", 0.1667, 0.3333, 0.4121], ["C", 0.3333, 0.6667, 0.4121], ["C", 0.3333, 0.1667, 0.4121], ["C", 0.5, 0.5, 0.4121], ["C", 0.6667, 0.8333, 0.4121], ["C", 0.5, 1.0, 0.4121], ["C", 0.6667, 0.3333, 0.4121], ["C", 0.8333, 0.6667, 0.4121], ["C", 0.8333, 0.1667, 0.4121], ["Si", 1.0, 0.5, 0.3715], ["Si", 0.1667, 0.8333, 0.3715], ["Si", 0.0, 0.0, 0.3715], ["Si", 0.1667, 0.3333, 0.3715], ["Si", 0.3333, 0.6667, 0.3715], ["Si", 0.3333, 0.1667, 0.3715], ["Si", 0.5, 0.5, 0.3715], ["Si", 0.6667, 0.8333, 0.3715], ["Si", 0.5, 1.0, 0.3715], ["Si", 0.6667, 0.3333, 0.3715], ["Si", 0.8333, 0.6667, 0.3715], ["Si", 0.8333, 0.1667, 0.3715], ["C", 0.1667, 0.6667, 0.358], ["C", 0.3333, 0.0, 0.358], ["C", 0.1667, 0.1667, 0.358], ["C", 0.3333, 0.5, 0.358], ["C", 0.5, 0.8333, 0.358], ["C", 0.5, 0.3333, 0.358], ["C", 0.6667, 0.6667, 0.358], ["C", 0.8333, 0.0, 0.358], ["C", 0.6667, 0.1667, 0.358], ["C", 0.8333, 0.5, 0.358], ["C", 0.0, 0.8333, 0.358], ["C", 0.0, 0.3333, 0.358], ["H", 0.1667, 0.6667, 0.3351], ["H", 0.3333, 0.0, 0.3351], ["H", 0.1667, 0.1667, 0.3351], ["H", 0.3333, 0.5, 0.3351], ["H", 0.5, 0.8333, 0.3351], ["H", 0.5, 0.3333, 0.3351], ["H", 0.6667, 0.6667, 0.3351], ["H", 0.8333, 0.0, 0.3351], ["H", 0.6667, 0.1667, 0.3351], ["H", 0.8333, 0.5, 0.3351], ["H", 0.0, 0.8333, 0.3351], ["H", 0.0, 0.3333, 0.3351], ["Si", 0.0001, 0.5015, 0.9991], ["Si", 0.1695, 0.8337, 0.0001], ["Si", 0.0036, 0.0037, 0.9989], ["Si", 0.1714, 0.3361, 0.9988], ["Si", 0.334, 0.6658, 0.0011], ["Si", 0.3362, 0.1697, 0.9994], ["Si", 0.5003, 0.5006, 0.002], ["Si", 0.6697, 0.8324, 0.9993], ["Si", 0.502, 0.9987, 0.0002], ["Si", 0.6673, 0.3343, 0.9987], ["Si", 0.838, 0.6686, 0.0019], ["Si", 0.8319, 0.1674, 0.9984], ["C", 0.1677, 0.6669, 0.0135], ["C", 0.3354, 0.0009, 0.0129], ["C", 0.1687, 0.1686, 0.0129], ["C", 0.3339, 0.5006, 0.0144], ["C", 0.5026, 0.8324, 0.0132], ["C", 0.5019, 0.3344, 0.0134], ["C", 0.6694, 0.6674, 0.0138], ["C", 0.835, 0.0016, 0.0122], ["C", 0.6673, 0.1674, 0.0129], ["C", 0.834, 0.4996, 0.0136], ["C", 0.0043, 0.8373, 0.0133], ["C", 0.001, 0.3336, 0.0115], ["Si", 0.1666, 0.6665, 0.0539], ["Si", 0.3335, 0.0001, 0.0536], ["Si", 0.1668, 0.167, 0.0534], ["Si", 0.3329, 0.4997, 0.0543], ["Si", 0.5007, 0.8331, 0.0538], ["Si", 0.5004, 0.3332, 0.0538], ["Si", 0.667, 0.6669, 0.0542], ["Si", 0.8337, 0.0005, 0.0533], ["Si", 0.6669, 0.167, 0.0535], ["Si", 0.8331, 0.4993, 0.0538], ["Si", 0.0013, 0.8346, 0.0539], ["Si", 0.0, 0.3331, 0.053], ["C", 0.1667, 0.5, 0.0673], ["C", 0.3333, 0.8333, 0.0673], ["C", 0.1667, 1.0, 0.0673], ["C", 0.3333, 0.3333, 0.0673], ["C", 0.5, 0.6667, 0.0673], ["C", 0.5, 0.1667, 0.0673], ["C", 0.6667, 0.5, 0.0673], ["C", 0.8333, 0.8333, 0.0673], ["C", 0.6667, 1.0, 0.0673], ["C", 0.8333, 0.3333, 0.0673], ["C", 0.0, 0.6667, 0.0673], ["C", 0.0, 0.1667, 0.0673], ["Si", 0.1667, 0.5, 0.1079], ["Si", 0.3333, 0.8333, 0.1079], ["Si", 0.1667, 1.0, 0.1079], ["Si", 0.3333, 0.3333, 0.1079], ["Si", 0.5, 0.6667, 0.1079], ["Si", 0.5, 0.1667, 0.1079], ["Si", 0.6667, 0.5, 0.1079], ["Si", 0.8333, 0.8333, 0.1079], ["Si", 0.6667, 1.0, 0.1079], ["Si", 0.8333, 0.3333, 0.1079], ["Si", 0.0, 0.6667, 0.1079], ["Si", 0.0, 0.1667, 0.1079], ["C", 0.1667, 0.6667, 0.1215], ["C", 0.3333, 0.0, 0.1215], ["C", 0.1667, 0.1667, 0.1215], ["C", 0.3333, 0.5, 0.1215], ["C", 0.5, 0.8333, 0.1215], ["C", 0.5, 0.3333, 0.1215], ["C", 0.6667, 0.6667, 0.1215], ["C", 0.8333, 0.0, 0.1215], ["C", 0.6667, 0.1667, 0.1215], ["C", 0.8333, 0.5, 0.1215], ["C", 0.0, 0.8333, 0.1215], ["C", 0.0, 0.3333, 0.1215], ["Si", 0.1667, 0.6667, 0.1619], ["Si", 0.3333, 0.0, 0.1619], ["Si", 0.1667, 0.1667, 0.1619], ["Si", 0.3333, 0.5, 0.1619], ["Si", 0.5, 0.8333, 0.1619], ["Si", 0.5, 0.3333, 0.1619], ["Si", 0.6667, 0.6667, 0.1619], ["Si", 0.8333, 0.0, 0.1619], ["Si", 0.6667, 0.1667, 0.1619], ["Si", 0.8333, 0.5, 0.1619], ["Si", 0.0, 0.8333, 0.1619], ["Si", 0.0, 0.3333, 0.1619], ["C", 1.0, 0.5, 0.1753], ["C", 0.1667, 0.8333, 0.1753], ["C", 0.0, 0.0, 0.1753], ["C", 0.1667, 0.3333, 0.1753], ["C", 0.3333, 0.6667, 0.1753], ["C", 0.3333, 0.1667, 0.1753], ["C", 0.5, 0.5, 0.1753], ["C", 0.6667, 0.8333, 0.1753], ["C", 0.5, 1.0, 0.1753], ["C", 0.6667, 0.3333, 0.1753], ["C", 0.8333, 0.6667, 0.1753], ["C", 0.8333, 0.1667, 0.1753], ["Si", 1.0, 0.5, 0.2159], ["Si", 0.1667, 0.8333, 0.2159], ["Si", 0.0, 0.0, 0.2159], ["Si", 0.1667, 0.3333, 0.2159], ["Si", 0.3333, 0.6667, 0.2159], ["Si", 0.3333, 0.1667, 0.2159], ["Si", 0.5, 0.5, 0.2159], ["Si", 0.6667, 0.8333, 0.2159], ["Si", 0.5, 1.0, 0.2159], ["Si", 0.6667, 0.3333, 0.2159], ["Si", 0.8333, 0.6667, 0.2159], ["Si", 0.8333, 0.1667, 0.2159], ["C", 0.1667, 0.6667, 0.2294], ["C", 0.3333, 0.0, 0.2294], ["C", 0.1667, 0.1667, 0.2294], ["C", 0.3333, 0.5, 0.2294], ["C", 0.5, 0.8333, 0.2294], ["C", 0.5, 0.3333, 0.2294], ["C", 0.6667, 0.6667, 0.2294], ["C", 0.8333, 0.0, 0.2294], ["C", 0.6667, 0.1667, 0.2294], ["C", 0.8333, 0.5, 0.2294], ["C", 0.0, 0.8333, 0.2294], ["C", 0.0, 0.3333, 0.2294], ["H", 0.1667, 0.6667, 0.2523], ["H", 0.3333, 0.0, 0.2523], ["H", 0.1667, 0.1667, 0.2523], ["H", 0.3333, 0.5, 0.2523], ["H", 0.5, 0.8333, 0.2523], ["H", 0.5, 0.3333, 0.2523], ["H", 0.6667, 0.6667, 0.2523], ["H", 0.8333, 0.0, 0.2523], ["H", 0.6667, 0.1667, 0.2523], ["H", 0.8333, 0.5, 0.2523], ["H", 0.0, 0.8333, 0.2523], ["H", 0.0, 0.3333, 0.2523], ["O", 0.3289, 0.0615, 0.6762], ["O", 0.4597, 0.5348, 0.6828], ["O", 0.5045, 0.9885, 0.965], ["O", 0.5363, 0.098, 0.8481], ["O", 0.4946, 0.823, 0.7964], ["O", 0.463, 0.7317, 0.7418], ["O", 0.6338, 0.1265, 0.6729], ["O", 0.8161, 0.1598, 0.9627], ["O", 0.7724, 0.8382, 0.7852], ["In", 0.4016, 0.6111, 0.8249], ["In", 0.6361, 0.1684, 0.9372], ["O", 0.9921, 0.998, 0.6228], ["In", 0.7824, 0.8283, 0.8288], ["O", 0.2407, 0.4323, 0.8494], ["O", 0.4153, 0.8384, 0.6777], ["Hf", 0.9885, 0.6547, 0.937], ["O", 0.3452, 0.1796, 0.9648], ["In", 0.2086, 0.5956, 0.879], ["In", 0.029, 0.4917, 0.7097], ["O", 0.6679, 0.3354, 0.9639], ["O", 0.1665, 0.8436, 0.624], ["O", 0.2441, 0.5335, 0.7915], ["Hf", 0.7518, 0.1563, 0.8668], ["In", 0.4664, 0.187, 0.8819], ["In", 0.7117, 0.2663, 0.7484], ["O", 0.742, 0.8023, 0.9075], ["O", 0.0021, 0.498, 0.6239], ["O", 0.1486, 0.6715, 0.9125], ["O", 0.1666, 0.134, 0.7497], ["In", 0.0506, 0.1463, 0.7121], ["O", 0.2256, 0.8216, 0.802], ["In", 0.4184, 0.9187, 0.8251], ["O", 0.6906, 0.0327, 0.9069], ["In", 0.666, 0.3475, 0.8193], ["In", 0.3844, 0.1845, 0.753], ["O", 0.082, 0.3435, 0.7288], ["O", 0.1956, 0.3548, 0.964], ["O", 0.6897, 0.6456, 0.7364], ["In", 0.0205, 0.7179, 0.8256], ["O", 0.9672, 0.2441, 0.8637], ["O", 0.1886, 0.4202, 0.9076], ["O", 0.3299, 0.1743, 0.6226], ["In", 0.4984, 0.1638, 0.6453], ["O", 0.0369, 0.9478, 0.6925], ["O", 0.404, 0.0384, 0.9166], ["In", 0.3796, 0.6623, 0.7028], ["O", 0.4967, 0.5119, 0.9667], ["O", 0.0667, 0.8606, 0.9173], ["O", 0.7243, 0.9611, 0.8522], ["In", 0.2063, 0.3564, 0.7645], ["O", 0.5512, 0.2656, 0.7199], ["Hf", 0.3441, 0.5121, 0.9389], ["O", 0.6963, 0.8363, 0.6781], ["O", 0.5539, 0.3701, 0.8525], ["In", 0.8259, 0.8092, 0.7083], ["O", 0.8501, 0.6777, 0.9667], ["In", 0.5789, 0.8186, 0.8846], ["In", 0.6358, 0.9594, 0.651], ["In", 0.6602, 0.6681, 0.649], ["O", 0.809, 0.5825, 0.9123], ["O", 0.8239, 0.6583, 0.6235], ["O", 0.8174, 0.1482, 0.6234], ["O", 0.3877, 0.7582, 0.855], ["In", 0.6773, 0.637, 0.9406], ["O", 0.0097, 0.911, 0.8167], ["In", 0.995, 0.9941, 0.7763], ["O", 0.8865, 0.3703, 0.6777], ["O", 0.9981, 0.5164, 0.9644], ["O", 0.0476, 0.2209, 0.7941], ["O", 0.2008, 0.532, 0.6749], ["In", 0.5576, 0.4633, 0.7126], ["O", 0.0082, 0.0121, 0.9633], ["In", 0.8334, 0.0052, 0.9381], ["O", 0.4925, 0.9904, 0.6217], ["In", 0.2051, 0.0543, 0.9352], ["O", 0.3297, 0.9732, 0.7384], ["O", 0.3314, 0.6518, 0.623], ["O", 0.5631, 0.2444, 0.7815], ["In", 0.8303, 0.6249, 0.7633], ["O", 0.865, 0.9909, 0.7353], ["In", 0.1405, 0.8435, 0.7145], ["O", 0.8209, 0.5633, 0.8046], ["Hf", 0.1484, 0.2653, 0.8818], ["O", 0.334, 0.6619, 0.9654], ["In", 0.8571, 0.5219, 0.6533], ["O", 0.5878, 0.6613, 0.8479], ["O", 0.0674, 0.5667, 0.8437], ["In", 0.983, 0.2985, 0.6488], ["O", 0.9929, 0.8151, 0.7473], ["In", 0.3431, 0.8331, 0.9369], ["O", 0.5034, 0.5097, 0.9109], ["O", 0.6799, 0.8245, 0.9638], ["In", 0.31, 0.4472, 0.6496], ["In", 0.9431, 0.8809, 0.8884], ["O", 0.2705, 0.1744, 0.8897], ["O", 0.7349, 0.5773, 0.6808], ["In", 0.0371, 0.3686, 0.8236], ["In", 0.6539, 0.8919, 0.7586], ["O", 0.193, 0.6772, 0.7294], ["O", 0.4067, 0.393, 0.7484], ["O", 0.6864, 0.2667, 0.8941], ["O", 0.6547, 0.8231, 0.6214], ["In", 0.1482, 0.0362, 0.6519], ["O", 0.8742, 0.4701, 0.7432], ["O", 0.4095, 0.7063, 0.9123], ["O", 0.0524, 0.6843, 0.6804], ["O", 0.1198, 0.2247, 0.6706], ["O", 0.8666, 0.7226, 0.8574], ["In", 0.6621, 0.5493, 0.8786], ["In", 0.483, 0.0324, 0.705], ["O", 0.1693, 0.8284, 0.9642], ["O", 0.6337, 0.0568, 0.7394], ["O", 0.6706, 0.342, 0.6242], ["O", 0.1525, 0.3327, 0.6203], ["In", 0.2225, 0.7219, 0.6506], ["In", 0.3001, 0.7365, 0.7687], ["O", 0.4941, 0.5003, 0.6233], ["O", 0.8063, 0.2744, 0.8271], ["O", 0.0016, 0.0853, 0.9048]]}, "definitions": "The barrier for holes is the channel's valence edge less the insulator's, and that for electrons is the insulator's conduction edge less the channel's. By our own rule, the glass's valence edge passes over one filled level for every 20 anions, which in oxides usually puts it 0.2 to 0.7 eV under the highest, and with nitrogen can put it further. Its conduction edge passes over up to as many empty levels that are spread over fewer than ten atoms.", "notes_on_the_results": {"why_null": "Most of this design's stacks have no gap, so charge can cross their interfaces and pin the line-up. The mean barriers are left null, as are those of each stack with no gap."}, "run_times": ["r²SCAN and HSE06 on the channel's crystal (8 atoms): 8 s on 16 vCPUs (Intel Xeon).", "melt, quench and vibrations of the glass with PET-MAD, 6 runs (115 atoms): 1,716 to 1,802 s each on 4 vCPUs (AMD EPYC).", "r²SCAN relaxation of the glass in the DFT code, 6 runs (115 atoms): 236 to 539 s each on 16 vCPUs (AMD EPYC, Intel Xeon).", "levels of the glass in the DFT code, once with HSE06 and twice with dielectric-dependent PBE0, 6 runs (115 atoms): 492 to 1,246 s each on 16 vCPUs (AMD EPYC, Intel Xeon).", "melt and quench of the insulator on the channel with PET-MAD, 10 runs (287 atoms): 749 to 1,466 s each on 16 vCPUs (AMD EPYC, Intel Xeon).", "r²SCAN relaxation of the stack in the DFT code, 10 runs (383 atoms): 252 to 558 s each on 16 vCPUs (AMD EPYC, Intel Xeon)."]}